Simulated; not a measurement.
{"formula": "CuTi4S8", "space_group": "F-43m", "property": "plasma frequency and Fermi velocity", "method": {"name": "r²SCAN", "program": "The DFT code and BoltzTraP2 26.3.1", "known_error": "In our tests on 28 metals, its plasma frequencies missed the measured ones by 13% in the median and were mostly too high, most of all in the magnets Fe and FeSn, at 1.7 and 2.6 times the measured."}, "notes": ["BoltzTraP2 interpolated the bands from 45 irreducible k-points. The sums over the Fermi surface are at 300 K, without spin–orbit coupling. The plasma frequency is Drude's, unscreened. All electrons are taken to have one mean free path λ, which isn't calculated. Correlations that make electrons heavier are left out."], "structure": {"cell": {"a": 9.918}, "sites": [["Cu", "4a", 0, 0, 0], ["Ti", "16e", 0.3785, 0.3785, 0.3785], ["S", "16e", 0.1302, 0.1302, 0.1302], ["S", "16e", 0.6216, 0.6216, 0.6216]], "relaxed_in": "r²SCAN", "starting_structure": "a calculated one from the Alexandria database"}, "values": {"plasma_frequency_eV": 2.04, "rms_fermi_velocity_1e5_m_per_s": 2.61, "resistivity_times_mean_free_path_1e-16_ohm_m2": 32.3}, "ground_state": {"method": "r²SCAN", "program": "dft", "energy_above_hull_meV_per_atom": 0, "magnetic_order": "none"}, "notes_on_the_results": {"notes": ["On their own k-mesh, these sums have 0.44 states per eV and atom at the Fermi level."]}, "run_times": {"this_property": ["r²SCAN single point with band energies, 2 runs (13 atoms, 6×6×6 k-mesh): 16 s (bands at 20 k-points) and 23 s (bands at 45 k-points) on 4 vCPUs (AMD EPYC).", "r²SCAN single point with band energies (13 atoms, 6×6×6 k-mesh, bands at 320 k-points): 34 s on 16 vCPUs (AMD EPYC).", "BoltzTraP2, band interpolation and Boltzmann transport, 2 runs (13 atoms, 7 bands): 3 s (20 irreducible k-points) and 5 s (45 irreducible k-points) on 4 vCPUs (Intel Xeon).", "Together these used 12 vCPU-minutes."]}}